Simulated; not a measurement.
{"film": "amorphous In–Ga–Zn oxide (In:Ga:Zn = 4:2:3)", "defect": "two H in an oxygen vacancy", "method": "Plane-wave PAW DFT in VASP 6.6.1, with the potentials In_d, Ga_d_GW, Zn, O and H, at 450 eV, in a periodic amorphous cell of about 72 metal atoms, made self-consistent at the one k-point (¼, ¼, ¼). Each run begins with a rough one in PBEsol, which in a charged cell gives a BRMIX warning, as it starts from neutral atoms. Every run is a single point at a structure that r²SCAN relaxed in our DFT code, in a cell that a learned potential had quenched. A defect's structure is a minimum from a search about one site. It needn't be the lowest there, nor its charge the stable one. The cell has one defect for about 100 O, and a uniform background cancels any charge. Its O are matched to the perfect film's by the least movement, which also names any vacant site, and a distance from the defect is from the nearest of that site and its H. r²SCAN and LAK are meta-GGAs, and HSE06 is a screened hybrid. A quadrupole coupling, as NMR sees it, is C_Q = eQV_zz/h, where V_zz is the largest principal value in size of the electric field gradient at the nucleus, with the atoms at rest and no spin. η is that tensor's asymmetry, from 0 to 1, and near 1 the sign of C_Q means little. Q is 2.85783 for ²H, −25.58 for ¹⁷O, 772 for ¹¹⁵In, 107 for ⁷¹Ga and 122 for ⁶⁷Zn, in mb (Pyykkö, Mol. Phys. 116, 1328, 2018), the last good to 8%. The cores are frozen, so their polarisation is left out. The atoms described are any H, any hydroxyl's O, the nearest metal to any H on metal and, where electrons are trapped, the nearby metal or pair of metals whose spheres gain most s electrons in r²SCAN. Beside an H, those must also match the metals that hold the electrons in our DFT code. If that leaves no O or no metal, the most changed one is added, which is that within 4 Å whose 1s level the defect moves most, up or down. In, Ga and Zn count as bonded to O within 2.65, 2.35 and 2.5 Å, and to H within 2.45, 2.2 and 2.25, and H to O within 1.3.", "film's_making": "The film is modelled by 6 cubic, periodic and stoichiometric cells of 168 atoms, with no surface and no hydrogen of their own. A learned potential cooled each from a melt, at 10 K/ps from 1,900 to 700 K, at no pressure. 2 more of this film's cells were dropped for beginning to crystallise. r²SCAN relaxed the cells to zero pressure, though a cube keeps a shear stress of about 1 GPa, and aged them: it put a vacancy (neutral, and +2) or a proton at each O, or a hydride beside each metal atom, relaxed, undid that and relaxed again, and kept any form that was over 0.04 eV lower with no O–O or metal–metal bond. A wider search can still find lower ones. A sputtered or ALD film isn't made so, and its structure may differ.", "known_errors": "Against PySCF's r²SCAN with all electrons in 11 small molecules, the gradients at In, Ga and Zn were on average 10 to 12% too small with the usual potentials, and 2 to 4% with semicore ones, which free the next s and p shells. With either they were about 4% too small at O, and 3% too large at H. In four cells of amorphous InGaZnO₄, semicore potentials raised In's by 10%, Ga's by 9% and Zn's by 4%. No value here is corrected for that. In five defects' cells with the usual potentials, a cutoff of 600 eV or four k-points moved an element's in r²SCAN by under 1% on average. No larger cell was tried, and no second code has repeated a film.", "lab_check": "Against seven measured couplings of Zn, Ga and O in crystalline oxides and hydroxides, r²SCAN's median miss was 20%, which misses our bar of 15%, LAK's 20% and HSE06's 18%. r²SCAN's were 20 to 26% too small at three Ga, 43% at the one Zn, and up to 17% too large at three O. With semicore potentials, which we tried afterwards, its median miss was 18%. We found none at In or H, or in a film.", "series": "Quadrupole couplings: pairs of H in oxygen vacancies in amorphous In–Ga–Zn oxide (In:Ga:Zn = 4:2:3)", "cell": {"name": "cell 1, site 121", "atoms_with_no_defect": "In32 Ga16 Zn24 O96", "side_Å": 12.83, "film's_density_g/cm³": 6.04}, "charge": "+2", "hydrogen_is": "one H on metal and a hydroxyl", "metals_about_the_vacant_site_in_the_perfect_film": "In2Ga2", "atoms_within_4_Å_of_the_defect_or_described_below,_by_their_numbers_in_this_cell,_xyz_in_Å": "the vacant site: 0.30 -0.10 -0.10; H 167: 0.00 0.00 0.00; H 168: -1.23 -0.08 -3.11; O 125: -0.45 0.12 -2.46; O 78: -2.41 -0.39 -3.99; Ga 46: -1.18 0.76 -0.75; Ga 37: 2.14 1.07 0.00; O 165: 1.99 -0.30 1.34; In 17: 0.38 -1.88 -1.68; In 12: 0.34 -1.60 1.91; Zn 69: 0.77 1.49 -3.22; Zn 71: -3.28 -1.41 -2.33; O 160: -1.43 -0.51 2.12; O 100: 1.38 2.05 -1.39; O 73: -1.70 -2.49 -1.75; Ga 33: -3.59 1.04 -4.20; O 115: -2.80 -0.12 -0.75; O 117: 0.19 -2.96 0.25; In 3: -1.51 -1.04 -5.84; O 134: -1.39 2.54 -0.48; O 156: -3.53 1.95 -2.58; O 133: 2.36 -2.24 -1.14; O 104: -0.55 2.91 -4.03; O 130: 0.26 -2.94 -3.46; Ga 36: -1.58 -3.39 -3.36; Zn 66: -0.58 3.16 1.36; O 132: 3.65 0.44 -0.89; O 123: 2.34 2.36 1.32; O 138: 0.74 -1.04 -5.90; In 29: -3.19 -1.07 1.19; O 157: -0.06 2.16 2.94; In 9: -1.99 3.52 -2.43; O 150: -0.90 0.90 6.12; O 113: 2.49 -0.79 -3.44; Ga 42: 3.51 -1.07 -1.96; O 105: -3.15 2.21 -5.53; O 72: -1.90 -3.22 -5.22; In 15: 1.89 1.25 3.14; Zn 61: -1.30 2.64 -5.93; O 143: 2.02 1.45 -4.70; Zn 56: 3.61 -1.39 1.61; O 97: 0.86 -0.40 3.85", "nuclei": [{"nucleus": "²H of atom 167", "is": "an H on metal", "neighbours_(and_how_many_O_each_metal_has)": "Ga at 1.59 Å (3 O); nearest O at 2.42 and 2.50 Å", "C_Q_MHz": {"r²SCAN": 0.067, "LAK": 0.07, "HSE06": 0.068}, "η": {"r²SCAN": 0.05, "LAK": 0.05, "HSE06": 0.05}}, {"nucleus": "²H of atom 168", "is": "a hydroxyl's H", "neighbours_(and_how_many_O_each_metal_has)": "nearest O at 1.035 and 1.50 Å; its O has Ga at 1.96 Å (3 O), Zn at 1.99 Å (4 O), In at 2.30 Å (5 O)", "C_Q_MHz": {"r²SCAN": 0.125, "LAK": 0.12, "HSE06": 0.124}, "η": {"r²SCAN": 0.03, "LAK": 0.03, "HSE06": 0.03}}, {"nucleus": "¹⁷O of atom 125", "is": "a hydroxyl's O", "neighbours_(and_how_many_O_each_metal_has)": "Ga at 1.96 Å (3 O), Zn at 1.99 Å (4 O), In at 2.30 Å (5 O); H at 1.035 Å", "from_the_defect_Å": 1.04, "in_the_perfect_film": "Ga at 1.84 Å (4 O), Zn at 1.89 Å (4 O), In at 2.20 Å (6 O)", "moved_from_there_Å": 0.12, "in_the_perfect_film_in_r²SCAN": {"C_Q_MHz": 4.92, "η": 0.28}, "C_Q_MHz": {"r²SCAN": -2.47, "LAK": -2.73, "HSE06": -2.51}, "η": {"r²SCAN": 0.27, "LAK": 0.28, "HSE06": 0.27}}, {"nucleus": "⁷¹Ga of atom 46", "is": "the nearest metal to an H on metal", "neighbours": "O at 1.82, 1.84 and 1.96 Å; H at 1.59 Å; nearest metal In at 3.20 Å", "from_the_defect_Å": 1.59, "in_the_perfect_film": "O at 1.84, 1.84, 1.86 and 1.89 Å; nearest metal In at 2.99 Å", "moved_from_there_Å": 0.24, "in_the_perfect_film_in_r²SCAN": {"C_Q_MHz": -17.9, "η": 0.74}, "C_Q_MHz": {"r²SCAN": 26.0, "LAK": 26.4, "HSE06": 27.0}, "η": {"r²SCAN": 0.47, "LAK": 0.46, "HSE06": 0.46}}], "other_atoms_within_4_Å": {"columns": "the atom (and its neighbours), its distance from the defect in Å, C_Q in MHz in the perfect film in r²SCAN, the same here in r²SCAN, LAK and HSE06, and η here in r²SCAN", "rows": ["O 78 (InGaZn) 1.50 6.65 3.92 3.66 4.10 0.56", "Ga 37 (4 O, was 5 O) 2.19 4.6 25.4 25.7 26.2 0.38", "O 165 (In2GaZn) 2.23 1.70 -3.00 -2.88 -3.07 0.99", "In 17 (5 O, was 6 O) 2.38 183 283 279 297 0.76", "In 12 (5 O) 2.50 78 -113 -112 -121 0.66", "Zn 69 (4 O) 2.54 -26.2 -19.5 -19.8 -20.2 0.38", "Zn 71 (5 O) 2.57 -10.0 22.1 22.6 22.1 0.44", "O 160 (In3) 2.61 6.19 5.40 4.98 5.68 0.20", "O 100 (InGaZn) 2.73 4.29 5.30 5.03 5.47 0.70", "O 73 (InGaZn2) 2.82 -2.00 -2.04 -1.96 -2.12 0.29", "Ga 33 (4 O) 2.82 12.7 8.4 8.2 8.5 0.90", "O 115 (InGa2Zn) 2.84 2.96 -3.01 -2.93 -3.10 0.66", "O 117 (In3Zn) 2.87 2.57 -2.14 -2.06 -2.25 0.51", "In 3 (6 O) 2.90 -224 -182 -180 -192 0.96", "O 134 (InGaZn2) 2.94 4.19 4.79 4.62 4.93 0.19", "O 156 (In2Ga) 3.11 2.15 2.38 -2.26 -2.44 0.99", "O 133 (In2Ga) 3.15 4.91 5.38 5.05 5.61 0.14", "O 104 (InZn3) 3.19 -2.25 -2.06 -2.09 -2.06 0.85", "O 130 (In2Ga) 3.24 4.26 4.27 3.88 4.56 0.36", "Ga 36 (5 O) 3.35 -18.2 -17.3 -17.5 -18.0 0.70", "Zn 66 (4 O) 3.49 -24.5 18.5 18.8 18.8 0.88", "O 132 (InGa2) 3.49 5.62 5.67 5.31 5.90 0.27", "O 123 (InGa2) 3.50 -4.77 4.24 4.03 4.36 0.97", "O 138 (In3Zn) 3.55 -1.84 -1.45 -1.52 -1.41 0.60", "In 29 (5 O) 3.57 -150 -159 -159 -169 0.45", "O 157 (In2Zn2) 3.65 -2.02 -1.91 -1.81 -1.97 0.41", "In 9 (6 O) 3.73 -121 -111 -110 -118 0.68", "O 150 (In2Zn2) 3.74 2.90 3.01 2.92 3.09 0.38", "O 113 (InGa2) 3.80 -2.95 -3.06 -2.91 -3.20 0.83", "Ga 42 (4 O) 3.84 -7.4 -10.2 -10.3 -10.7 0.19", "O 105 (Ga2Zn) 3.84 4.27 4.27 3.97 4.45 0.71", "O 72 (In3Ga) 3.85 1.56 1.27 1.20 1.33 0.36", "In 15 (6 O) 3.86 -212 -237 -236 -250 0.35", "Zn 61 (4 O) 3.91 5.8 6.1 6.2 6.1 0.78", "O 143 (GaZn3) 3.93 4.33 4.36 4.16 4.43 0.72", "Zn 56 (4 O) 3.95 25.8 19.4 19.8 19.8 0.50", "O 97 (In4, was In3Zn) 3.96 2.29 -2.29 -2.11 -2.45 0.35"]}, "run_times": ["r²SCAN ground state, with core levels and field gradients, in VASP, 2 runs (168 to 169 atoms): 425 to 877 s each on 16 vCPUs (Intel Xeon).", "LAK ground state, with core levels and field gradients, in VASP (169 atoms): 1,080 s on 16 vCPUs (Intel Xeon).", "HSE06 ground state, with core levels and field gradients, in VASP (169 atoms): 3,211 s on 16 vCPUs (AMD EPYC)."]}